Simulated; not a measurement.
{"formula": "SrCaSi", "space_group": "Pnma", "property": "dielectric response", "method": {"name": "r²SCAN perturbation theory, at 0 K", "program": "dft", "known_error": "In our tests against measurements, in r²SCAN, electronic permittivities of main-group and closed-shell compounds were typically 4% too high (65 crystals), and static ones from 20 to 40 were 16% off (20, mostly measured at room temperature)."}, "notes": ["In our tests on crystals that have gaps under 1.5 eV and no Pb or Bi, the electronic permittivity was up to 40% off.", "The indices and the reflectance, at normal incidence, hold well below the gap and above the vibrations, and the polarisability is by Clausius and Mossotti's relation. A single permittivity is a mean over directions, and the single index and the reflectance follow from the mean electronic permittivity. The principal indices are listed lowest first, and the birefringence is their spread.", "Tensors have x along a and y in the plane of a and b, and a Born tensor is that of the atom at its site's listed position, with a row for each direction of the field.", "The listed frequencies are harmonic, at Γ and transverse, with each degenerate set given once. Stability away from Γ wasn't calculated."], "caution": "Some of these results are doubtful; see the notes after them.", "values": {"static_permittivity": 24.6, "electronic_permittivity": 12.2, "ionic_permittivity": 12.4, "refractive_index": 3.49, "principal_refractive_indices": [3.457, 3.5, 3.503], "birefringence": 0.046, "reflectance_below_the_gap": 0.307, "electronic_polarisability_Å3_per_formula_unit": 17.1, "static_permittivity_tensor": [[24.8, 0, 0], [0, 26.0, 0], [0, 0, 22.9]], "electronic_permittivity_tensor": [[12.2, 0, 0], [0, 12.3, 0], [0, 0, 12.0]], "born_charges_e": [{"site": "Sr", "mean": 2.23, "tensor": [[2.14, 0, 0.05], [0, 2.4, 0], [0.06, 0, 2.15]]}, {"site": "Ca", "mean": 1.72, "tensor": [[1.76, 0, -0.04], [0, 1.64, 0], [-0.02, 0, 1.77]]}, {"site": "Si", "mean": -3.95, "tensor": [[-3.9, 0, 0.01], [0, -4.04, 0], [-0.19, 0, -3.92]]}], "infrared_active_frequencies_cm-1": [73, 88, 120, 125, 140, 161, 182, 193, 201, 221, 227, 245], "permittivity_that_each_adds": [0.31, 0.44, 2.75, 1.22, 1.22, 0.01, 0.21, 2.36, 0.57, 1.82, 1.4, 0.09], "other_optical_frequencies_cm-1": [76, 78, 81, 91, 91, 93, 115, 120, 130, 143, 162, 163, 177, 192, 193, 217, 219, 222, 223, 229, 244], "highest_polar_longitudinal_frequency_cm-1": 277}, "structure": {"cell": {"a": 8.098, "b": 4.933, "c": 9.097}, "sites": [["Sr", "4c", 0.0222, 0.25, 0.1794], ["Ca", "4c", 0.1475, 0.25, 0.5744], ["Si", "4c", 0.2681, 0.25, 0.895]], "relaxed_in": "r²SCAN", "starting_structure": "a measured one from the Crystallography Open Database"}, "ground_state": {"method": "r²SCAN", "program": "dft", "energy_above_hull_meV_per_atom": 0, "magnetic_order": "none"}, "notes_on_the_results": {"notes": ["The k-mesh may be coarse for the vibrations. It wasn't refined further, since a small error in their forces would change the static permittivity by under 4%.", "The least direct gap is only 0.71 eV in r²SCAN, whose gaps are usually too narrow, so the electronic permittivity and the figures that follow from it may be too large. In our tests r²SCAN's ε∞ was 7% above measurement in GaAs, but 29% in Cu₂O, whose band edge has d states.", "Of the 12.4 that the ions add to the mean permittivity, 2.75 comes from the vibration at 120 cm⁻¹ (kinetic energy 43% Sr, 32% Si and 25% Ca), 2.36 from that at 193 cm⁻¹ (61% Si and 38% Ca) and 1.82 from that at 221 cm⁻¹ (50% Si and 49% Ca). The lowest vibration that adds 0.1 or more is at 73 cm⁻¹ (92% Sr), and adds 0.31. The polar vibrations' mean frequency, weighted by what each adds and taken over inverse squares, is 144 cm⁻¹.", "The lowest optical vibration's kinetic energy is 92% Sr, and the highest one's 85% Si and 12% Ca.", "The structure's symmetry forbids piezoelectricity.", "The remaining notes are on the crystal's structure and ground state.", "At its size, the gap in r²SCAN is typically 20 to 40% too narrow, by our tests, and can be under half the real one."]}, "run_times": {"this_property": ["r²SCAN DFPT Γ-point phonons, permittivity and Born charges with their ground state (12 atoms, 108 k-points, 500-point k-mesh for the density and further k-points of its own for the field's response): 2.3 min on 16 vCPUs (AMD EPYC)."]}}